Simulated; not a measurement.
{"formula": "BiMgGaS4", "space_group": "Imma", "property": "effective masses", "method": {"name": "r²SCAN without spin–orbit coupling or phonons, as the bare bands' conductivity masses, averaged over each edge's carriers at 300 K", "program": "The DFT code and BoltzTraP2 26.3.1"}, "notes": ["A carrier's mass is the harmonic mean over directions.", "The distance to the next band is the least at one k-point, among the states within 0.1 eV of the edge.", "Spin–orbit coupling on its heavy atoms can change the masses markedly.", "Coordinates of k are in the reciprocal axes of the conventional cell.", "The remaining notes are on the crystal's structure and ground state.", "Without spin–orbit coupling, the gap in r²SCAN of a compound of Pb, Bi or Po can be far wider than the real one, as it is in PbTe and Bi₂Te₃."], "caution": "Some of these results are doubtful; see the notes after them.", "structure": {"cell": {"a": 7.537, "b": 7.679, "c": 10.809}, "sites": [["Bi", "4c", 0.25, 0.25, 0.25], ["Mg", "4a", 0, 0, 0], ["Ga", "4e", 0, 0.25, 0.62], ["S", "8h", 0, 0.0153, 0.7571], ["S", "8i", 0.2393, 0.25, 0.993]], "relaxed_in": "r²SCAN", "starting_structure": "a calculated one from the Alexandria database"}, "values": {"electron_mass_mₑ": 0.24, "electron_masses_by_direction_mₑ": {"along b": 0.17, "along a": 0.31, "along c": 0.32}, "electron_density_of_states_mass_mₑ": 0.25, "effective_density_of_conduction_states_at_300_K_per_cm3": 3.1e+18, "conduction_bottom_at": "Γ", "distance_to_the_next_conduction_band_eV": 0.91, "hole_mass_mₑ": 0.61, "hole_masses_by_direction_mₑ": {"along c": 0.31, "along a": 0.89, "along b": 1.6}, "hole_density_of_states_mass_mₑ": 0.77, "effective_density_of_valence_states_at_300_K_per_cm3": 1.7e+19, "valence_top_at": "zone-boundary point k = (0, 0, 1)", "distance_to_the_next_valence_band_eV": 0.22}, "ground_state": {"method": "r²SCAN", "program": "dft", "energy_above_hull_meV_per_atom": 87, "magnetic_order": "none"}, "notes_on_the_results": {"notes": ["The gap of these bands, 0.25 eV, is well under HSE06's with spin–orbit coupling, 0.48, so a light band's mass is probably too light."], "on_the_method": {"known_error": "These bands' gap is far from HSE06's, which our tests don't cover, and a light band's mass can then be off by a factor of two or more."}}, "run_times": {"this_property": ["r²SCAN single point with band energies, 6 runs (14 atoms, 72 k-points): from 8 s (bands at 38 k-points) to 21 s (bands at 213 k-points) on 16 vCPUs (AMD EPYC), summing to 93 s.", "BoltzTraP2, band interpolation and Boltzmann transport (14 atoms, 3 bands, 717 irreducible k-points): 26 s on 4 vCPUs (AMD EPYC).", "Together these used 27 vCPU-minutes."]}}